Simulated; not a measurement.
{"formula": "Au2NbVS4", "space_group": "P-6m2", "property": "orbital make-up of the electronic states", "method": {"name": "r²SCAN, with Löwdin's projections of the states", "program": "our DFT code", "known_error": "In our tests on 61 crystals, our DFT code and VASP agreed within 0.05 eV on a centre and 1 point on a share nine times in ten, but another choice of orbitals often changes a share by 10 to 60% of itself, and typically moves a centre by 0.1 eV, or by 0.3 for an early metal's d and 0.7 for a metal's p."}, "notes": ["Our DFT code projects the states on free atoms' orbitals, made orthogonal by Löwdin's method, and our own script averages over energy, so counts and shares are approximate.", "A shell's centre is the mean energy of the middle 80% of its filled states, over all its element's atoms, and its marks are the means around their 10% and 90% points. Its count includes its share of the bonds, so a formally empty shell has one too.", "Energies are from the Fermi level, and states are counted down to −12 eV, or −17 for Nb 4d, V 3d and S 3p. A shell may have gaps between its marks, so its centre is a mean and needn't be a level. Weight in a distant band can pull a mark far out, and the centre too.", "Densities of states are of both spins, and are converged to about 5%, except beside narrow peaks and in dips. Those at the Fermi level are averaged over about 0.1 eV, so beside a steep edge they take in its tail.", "The rest of the states lies in shells that aren't named, such as most elements' outer s, or in no orbital, as between the atoms. Most metals' empty p shells aren't projected on, so their neighbours' counts and shares take in part of that weight.", "These states are calculated without spin–orbit coupling, which would split Au 5d.", "The remaining notes are on the crystal's structure and ground state.", "r²SCAN can give a metal moments that are too large, or that the real one lacks, and can choose the wrong order."], "caution": "The crystal's structure or ground state is in some doubt; see the notes after the results.", "structure": {"cell": {"a": 3.319, "c": 15.202}, "sites": [["Au", "2g", 0, 0, 0.2549], ["Nb", "1c", "1/3", "2/3", 0], ["V", "1f", "2/3", "1/3", 0.5], ["S", "2g", 0, 0, 0.102], ["S", "2g", 0, 0, 0.4072]], "relaxed_in": "r²SCAN", "starting_structure": "a calculated one from the Open Quantum Materials Database"}, "values": {"filled_shells": {"Au 5d": {"electrons_per_atom": 9.6, "centre_eV": -4.13, "lower_mark_eV": -6.0, "upper_mark_eV": -2.6}, "Nb 4d": {"electrons_per_atom": 4.2, "centre_eV": -3.31, "lower_mark_eV": null, "upper_mark_eV": -0.7}, "V 3d": {"electrons_per_atom": 3.9, "centre_eV": -2.58, "lower_mark_eV": -6.9, "upper_mark_eV": -0.6}, "S 3p": {"electrons_per_atom": 4.5, "centre_eV": -4.58, "lower_mark_eV": -7.1, "upper_mark_eV": -2.4}}, "states_at_the_fermi_level_per_eV_per_atom": 0.033, "mean_states_per_eV_per_atom_in_ranges_from_the_fermi_level": {"−1.5 to 0 eV": 0.35, "−0.3 to 0 eV": 0.066, "0 to 0.3 eV": 0.065, "0 to 1.5 eV": 0.35}, "shares_at_the_fermi_level_percent": {"Nb 4d": 54, "S 3p": 14, "V 3d": 12, "Au 5d": 4, "the rest": 16}, "states_at_the_fermi_level_per_eV_per_atom_of_its_element": {"Au 5d": 0.005, "Nb 4d": 0.14, "V 3d": 0.033, "S 3p": 0.01}}, "ground_state": {"method": "r²SCAN", "program": "our DFT code", "energy_above_hull_meV_per_atom": 3, "magnetic_order": "antiferromagnetic"}, "notes_on_the_results": {"notes": ["Part of Nb 4d lies far down, among the s bands, which pull its lower mark down to −9.6 eV, so that isn't given as a value.", "Within 1.5 eV of the Fermi level the density of states, per eV and atom and averaged over about 0.1 eV, is highest (0.74) at +1.35 eV. Within 1.5 eV of the Fermi level it is lowest (0.027) at +0.05 eV.", "The remaining notes are on the crystal's structure and ground state.", "In its magnetic order, a distortion strains the crystal by up to 0.3% and shifts atoms by up to 0.03 Å, which is averaged out in the structure that is given.", "The ground state's bands, in r²SCAN, touch or overlap only slightly, and that functional can close a real gap.", "The ground state leaves out spin–orbit coupling, which would change its few states at the Fermi level."]}, "run_times": {"this_property": ["Our DFT code, r²SCAN single point with density of states, 2 runs (16 atoms, 135 k-points, 1,200-point k-mesh for the density of states, spin-polarised): 3.0 to 3.3 min each on 16 vCPUs (AMD EPYC)."]}}